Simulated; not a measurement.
{"formula": "Ba2LaAlS5", "space_group": "Cmc2_1", "property": "relaxed structure and formation energy", "method": {"name": "r²SCAN+rVV10", "program": "dft", "known_error": "On compounds with a large volume per atom in our tests, it missed measured formation enthalpies by 0.06 eV per atom and volumes by 1.7% on average. Its competing phases and elements may have used any of our builds. Put on one zero, their energies agreed within 0.13 meV per atom in nine of ten, but about one magnetic run in fifty ended in another state."}, "notes": ["A learned potential took the relaxation's first steps, and DFT finished it. No distortion of lower symmetry was looked for, except any that an order of spins or orbitals brings, so the crystal may be unstable against one.", "The hull is built from a list of measured and predicted phases of these elements, in the same method. Most of those were relaxed by a learned potential and then loosely by DFT, which in a few left the potential's cell as it was.", "A label such as Ba1 counts that element's sites, in the structure's order.", "The formation energy is relative to bcc Ba, double hcp La, fcc Al and orthorhombic S₈.", "Our list of phases has no other structure of this formula, so none was compared.", "The gap in r²SCAN+rVV10 is typically 20 to 30% too narrow, by our tests."], "values": {"formation_energy_eV_per_atom": -2.177, "energy_above_hull_meV_per_atom": 45, "cohesive_energy_eV_per_atom": 5.27, "band_gap_eV": 2.42, "gap_is_direct": false, "least_direct_gap_eV": 2.58, "density_g_per_cm3": 4.07, "volume_Å3_per_atom": 27.23, "magnetic_order": "none", "dimensions_of_bonding": 3, "is_polar": true, "nearest_neighbours_Å": {"Al–S": 2.19, "La–S": 2.75, "Ba–S": 3.12}, "neighbours": {"Ba1": "8 S at 3.13 to 3.53 Å", "Ba2": "8 S (6 at 3.12 to 3.23 and 2 at 3.63 to 3.65 Å)", "La": "6 S at 2.75 to 3.05 Å [LaS₆ octahedron, uneven bonds, angles 76 to 97°]", "Al": "4 S (1 at 2.19, 1 at 2.28 and 2 at 2.39 Å) [AlS₄ tetrahedron, angles 105 to 120°]", "S1": "2 Al at 2.39 Å (120° apart), 1 La at 3.05 Å and 2 Ba at 3.53 and 3.65 Å", "S2": "2 La at 2.82 Å (94° apart) and 3 Ba (2 at 3.23 and 1 at 3.28 Å)", "S3": "1 Al at 2.28 Å, 2 La at 2.95 Å and 3 Ba (2 at 3.43 and 1 at 3.63 Å)", "S4": "1 La at 2.75 Å and 4 Ba (2 at 3.12 and 2 at 3.13 Å)", "S5": "1 Al at 2.19 Å and 4 Ba (2 at 3.15 and 2 at 3.21 Å)"}, "shortest_distances_of_other_pairs_Å": {"La–Al": 3.7, "Ba–Al": 3.86}, "lowest_mixture_of_other_formulas": [{"formula": "Ba5Al2S8", "space_group": "Cmce", "share_of_atoms": 0.556, "formation_energy_eV_per_atom": -2.154, "structure_is_by_analogy": true}, {"formula": "La2S3", "space_group": "Pnma", "share_of_atoms": 0.278, "formation_energy_eV_per_atom": -2.538, "structure_is_from": "the Materials Project"}, {"formula": "Ba2Al2S5", "space_group": "C2/c", "share_of_atoms": 0.167, "formation_energy_eV_per_atom": -1.918, "structure_is_by_analogy": true}], "energy_above_that_mixture_meV_per_atom": 45}, "structure": {"cell": {"a": 4.134, "b": 18.128, "c": 13.079}, "sites": [["Ba", "4a", 0, 0.1143, 0], ["Ba", "4a", 0, 0.1282, 0.3484], ["La", "4a", 0, 0.1989, 0.6514], ["Al", "4a", 0, 0.4487, 0.2668], ["S", "4a", 0, 0.0317, 0.6791], ["S", "4a", 0, 0.2954, 0.0054], ["S", "4a", 0, 0.3263, 0.3079], ["S", "4a", 0, 0.35, 0.6723], ["S", "4a", 0, 0.4938, 0.9145]], "relaxed_in": "r²SCAN+rVV10", "before_relaxation": {"source": "a calculated one from the Alexandria database", "space_group": "Cmc2_1", "cell": {"a": 4.161, "b": 18.35, "c": 13.288}, "sites": [["Ba", "4a", 0, 0.116, 0], ["Ba", "4a", 0, 0.127, 0.3484], ["La", "4a", 0, 0.1991, 0.6508], ["Al", "4a", 0, 0.4467, 0.2665], ["S", "4a", 0, 0.0336, 0.6791], ["S", "4a", 0, 0.2968, 0.0072], ["S", "4a", 0, 0.3253, 0.3054], ["S", "4a", 0, 0.3491, 0.6721], ["S", "4a", 0, 0.4957, 0.9123]]}}, "notes_on_the_results": {"notes": ["Through its 8 S, Ba1 shares faces with 3 Ba, edges with 3 Ba, 3 La and 2 Al, and corners with 4 Ba, 3 La and 2 Al. Through its 8 S, Ba2 shares faces with 3 Ba, edges with 3 Ba, 3 La and 2 Al, and corners with 4 Ba, 3 La and 1 Al. Through its 6 S, La shares edges with 6 Ba, 2 La and 2 Al, and corners with 6 Ba. Through its 4 S, Al shares edges with 4 Ba and 2 La, and corners with 3 Ba and 2 Al (Al–S–Al 120°).", "No moments survive from a start with parallel spins.", "The band gap is indirect, from Γ to the zone-boundary point k = (0, 1, 0). The least direct gap lies at the zone-boundary point k = (0, 1, 0). Here k is in the reciprocal axes of the conventional cell."]}, "run_times": {"relaxation_and_ground_state": ["The learned potential PET-MAD, first guess at the structure, which DFT may not use (18 atoms): 12 s on 4 vCPUs (Intel Xeon).", "r²SCAN+rVV10 single point (18 atoms, 20 k-points, spin-polarised): 40 s on 4 vCPUs (AMD EPYC).", "r²SCAN+rVV10 single point (18 atoms, 80 k-points): 15 s on 16 vCPUs (AMD EPYC).", "r²SCAN+rVV10 relaxation (18 atoms, 20 k-points, 6 steps): 22 s on 16 vCPUs (AMD EPYC).", "r²SCAN+rVV10 single point with band energies (18 atoms, 20 k-points, bands at 48 k-points): 18 s on 16 vCPUs (AMD EPYC).", "r²SCAN+rVV10 single point with band energies (18 atoms, 20 k-points, bands at 8 k-points): 17 s on 4 vCPUs (AMD EPYC).", "Together these used 19 vCPU-minutes."]}}